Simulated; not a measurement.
{"formula": "BaNi2Si", "space_group": "Pmmn", "property": "surface energy and work function", "of": {"face": "(0 1 1)", "termination": "Ba, with Ni at 0.13 Å beneath it as cut"}, "method": {"name": "r²SCAN on a slab", "program": "dft", "known_error": "In our r²SCAN tests, work functions were 0.2 eV too low on average and up to 0.7 (37 faces of 16 crystals), and five elements' mean surface energies within 21% of measurement; compounds' are untested."}, "notes": ["Those differ slightly, which adds to the error of any difference between the runs, and can by itself fail a check.", "The slab has no spin, so any moment that Ni would take up at the face is left out.", "The surface stress is rough: in our test on one face of a metal, it went from 0.8 to 1.9 N/m with the mesh and the thickness.", "The cut breaks 22.4 Ba–Ni (3.10 to 3.35 Å), 16.8 Ba–Si (3.48 to 3.70 Å), 5.6 Ni–Ni (2.46 Å) and 5.6 Ni–Si (2.34 Å) bonds per nm², for the two new faces together.", "The slab is bare and stoichiometric. A learned potential (PET-OMat) chose its cut and starting positions, from which r²SCAN relaxed it. A reconstruction may have been missed, and no other thickness was tried."], "values": {"surface_energy_J_per_m2": 1.22, "work_function_eV": 2.56, "tensile_surface_stress_averaged_over_directions_N_per_m": 1.5, "outer_atoms_move_out_from_slab_middle_A": {"Ba": -0.02}}, "structure": {"origin_choice": 2, "cell": {"a": 4.028, "b": 6.523, "c": 6.021}, "sites": [["Ba", "2a", 0.25, 0.25, 0.1199], ["Ni", "4e", 0.25, 0.0653, 0.5939], ["Si", "2b", 0.25, 0.75, 0.4097]], "relaxed_in": "r²SCAN", "starting_structure": "a calculated one from the Open Quantum Materials Database", "slab": {"atoms": 24, "thickness_A": 13.3, "surface_cell": {"a": 4.03, "b": 8.88, "gamma": 90.0}}}, "ground_state": {"method": "r²SCAN", "program": "dft", "energy_above_hull_meV_per_atom": 0, "magnetic_order": "none"}, "run_times": {"this_property": ["The learned potential PET-OMat, first guess at the structure, which DFT may not use (8 atoms): 9 s on 4 vCPUs (AMD EPYC).", "The learned potential PET-OMat, screening and relaxations of candidate slabs, 3 runs (at most 112 atoms): from 37 s (1 face) to 2.4 min (13 faces) on 16 vCPUs (AMD EPYC), summing to 3.7 min.", "r²SCAN relaxation in a fixed cell, 3 runs (cell with vacuum): from 20 s (16 atoms, 54 k-points, 5 steps) to 30 s (24 atoms, 54 k-points, 4 steps) on 16 vCPUs (AMD EPYC), summing to 78 s.", "r²SCAN single point (24 atoms, 126 k-points, cell with vacuum): 63 s on 16 vCPUs (AMD EPYC).", "r²SCAN single point, 5 runs: from 12 s (8 atoms, 1,386 k-points) to 36 s (24 atoms, 98 k-points, cell with vacuum) on 16 vCPUs (AMD EPYC), summing to 1.7 min.", "Together these used 2.1 vCPU-hours.", "These runs were for 3 cuts of its faces together."]}}